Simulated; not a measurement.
{"what": "the N 1s, O 1s and Al 2p XPS lines at a defect", "defect": "N in place of O", "passivant": "H", "place": "0.2 Å into the amorphous InGa₃Zn₂O₈ from interface 1, amorphous InGa₃Zn₂O₈ under amorphous Al₂O₃", "stack": "amorphous Al₂O₃ on amorphous InGa₃Zn₂O₈", "model": "The clean cell has 270 atoms and is 11.0 × 11.0 Å in the plane. It repeats 14 Å of amorphous InGa₃Zn₂O₈ and 11 Å of amorphous Al₂O₃, with no vacuum. The periodic stack has 14 Å of amorphous InGa₃Zn₂O₈ and 11 Å of amorphous Al₂O₃, with two abrupt interfaces and no hydrogen. Both glasses were melted and quenched together, with walls to keep their cations from mixing, on the learned potential NEP89, and then annealed on the learned potential PET-MAD, while a restraint kept the layers from polarising along the normal. This one was chosen from 8 that r²SCAN relaxed, by their energies, gaps, built-in fields and odd coordinations. It was quenched as InGaZnO₄, and Ga then replaced half of the In, evenly in depth and on the sites with fewer neighbours. r²SCAN aged it by keeping whichever of 1022 local disturbances lowered it, and relaxed its atoms and its period at a fixed area. The glass rearranged on that replacement, with atoms moving by up to 2.2 Å, so a site may have other neighbours than in the InGaZnO₄ stack. It is one model of many possible local structures.", "method": "XPS binding energies by ΔSCF in VASP 6.6.1, with plane waves to 420 eV and PAW potentials, in the screened hybrid HSE06, the meta-GGA r²SCAN and the GGA PBEsol, each self-consistent. A binding energy is the total energy with one core electron taken from one atom, less the ground state's, with the atoms held. The valence electrons relax about the hole. The hole is spherical and has no spin, and the other core electrons are frozen, so there are no multiplets, spin–orbit splittings, satellites or widths. The structures were relaxed beforehand in our DFT code's HSE06. The runs have the one k-point (¼, ¼, ¼). The electron leaves the cell, and the hole's periodic images are removed by this study's own solution of Komsa and Pasquarello's model, with the layers' calculated optical permittivities. That leaves a lone hole at its nearest interface, with the thick layer on each side going on for ever, and with any layer of under 8.5 Å between them as it is. No layer has free carriers. The defect has the lowest form that a search found near its site, from starts that were built by rule or proposed by learned potentials. It's named as it was built, and its bonds show what it became. Only a few of the added and near atoms have a hole. Most near ones were picked for a bond to an added atom or for the largest change of their potential in our DFT code, so they aren't typical. Each charge has the spin that a search for lower electronic states found in our DFT code, and keeps it with the hole. Of the charges that stayed at the defect, those given are up to three that HSE06 has lowest as the Fermi level crosses the upper half of the gap of amorphous InGa₃Zn₂O₈, with the one at its top, and the neutral one of a bare O vacancy. None under −4 was tried, and those over +4 only for some impurities and added protons. The defect's own images are removed by that model too, with static permittivities, and its cell is lined up with the clean stack at the far atoms. The PAW files are Al_GW, Ga_d, H, In_d, N, O and Zn. VASP's warning from BRMIX comes once, as a charged cell's run starts from neutral atoms' densities, and is harmless there. Where mixing didn't settle, a run went on by direct minimisation, and any error from FEXCP is that first try's.", "known_errors": "Against measurements, this study's HSE06 values (r²SCAN's at metals) were off on average by 0.32 eV (28.4%) in 55 shifts of atoms at interfaces or defects (with the right sign in 50 of the 51 of 0.3 eV or more), 0.33 eV (12.1%) in 16 shifts between layers (with the right sign in 16 of the 16 of 0.3 eV or more) and 0.42 eV (42% of a typical shift of 1 eV) in 38 lines counted from another element's or from a metal's Fermi level. Our marks are 25% with nine right signs in ten for each of the first two groups, and 0.5 eV for the third. By those, the first misses. Without GeO₂'s values, whose miss led us to change Ge's PAW file, the first group was 0.29 eV (26.6%) off, and the first misses. 49 more measured values have no calculated one. A measured peak's assignment to a bonding is itself often inferred, and some were measured on another shell, as Ga's and Ge's 3d. Of the shifts in the first two groups, O's 12 were 0.50 eV (32.1%) off. As a test of the frozen core, HSE06's shifts between gas molecules were set against all-electron ΔSCF in PySCF: N 1s was, on average over 5 shifts, 0.07 eV (2%) off; O 1s was, on average over 15 shifts, 0.02 eV (1%) off; Al 2p was, on average over 2 shifts, 0.15 eV (12%) off. In r²SCAN, a cell of twice the area moved six shifts in three clean stacks by up to 0.04 eV (4% of a shift of 1 eV), and a 4 × 4 mesh of k-points by up to 0.01. A shift between two layers includes this model's interface dipole. Its error can only be judged from the band offsets, which have the functional's own error too. Over this study's defects the size checks average 0.02, 0.03 and 0.07 eV at charges 0, ±1 and ±2 (about 9, 3 and 6% of the initial-state changes), though far-reaching forms have none. At ±3 and ±4, where few have one, the correction for the defect's images averages 0.4 eV (25%). No higher charge has one, so those are the least sure. ", "notes": ["With the defect in charge +6, O138 has moved onto the site of O216; 53 bonds beyond the defect's own atoms have formed or broken, so the changes include a rearrangement of the stack; the far atoms' levels scatter by up to 0.36 eV about the model of its charge (36% of a shift of 1 eV), so the correction and line-up that all its values share are less sure. ", "With the defect in charge +3, O138 has moved onto the site of O216; 32 bonds beyond the defect's own atoms have formed or broken, so the changes include a rearrangement of the stack; the far atoms' levels scatter by up to 0.15 eV about the model of its charge (15% of a shift of 1 eV), so the correction and line-up that all its values share are less sure.", "An unpaired electron splits the lines of the atoms that it lies on, and the values are of the mean.", "No value is given where it wasn't run, as r²SCAN's hole had drawn electrons into an empty level. That is so in HSE06 for N271 in charge +6 and N271 in charge +3.", "No value is given where the hole pulls an empty level under the filled ones, and draws electrons into it, which sudden photoemission need not do. That is so in r²SCAN and PBEsol for N271 in charge +6 and N271 in charge +3."], "conventions": "A shift is positive where the binding energy is higher, and counts from a layer's mean line in the clean stack: O 1s from that of the amorphous InGa₃Zn₂O₈ and O 1s and Al 2p from that of the amorphous Al₂O₃. A mean line is that of the layer's regular inner atoms, with their mean initial state and the mean screening of up to three of them. A shift's initial-state part is that of the core's Kohn–Sham level in the ground state, and its final-state part is the rest, which comes from how the hole is screened. Where both layers have an element, each atom's shift counts from the layer in which it lies. No shift between the two layers is given, since this model's interface dipole is probably far from a real stack's. Each binding energy is calculated as a difference from the same line in a gas, and put on an absolute scale by the measured N 1s at 405.56 eV in NH₃ (as given in Huang, J. Chem. Theory Comput., 20, 7990, 2024), O 1s at 539.9 eV in H₂O (as given in Huang, J. Chem. Theory Comput., 20, 7990, 2024) and Al 2p at 79.33 eV in Al(C₅H₇O₂)₃ (as given in Schaaf, Lawrence Berkeley Laboratory preprint LBL-4176, 1975, on an old scale that is probably about 0.2 eV low). A shift uses no measured value. The valence edge of amorphous InGa₃Zn₂O₈ is its bulk's, at the layer's middle in the clean stack, in each functional's own bands, and a crystal's includes spin–orbit coupling. Its distance from this cell's last filled level is our DFT code's, with r²SCAN's for PBEsol. A measurement from the Fermi level is higher by that level's height over the edge. An IAO charge is an atom's charge in our DFT code's intrinsic atomic orbitals, in HSE06, without the hole. Atoms keep their numbers in the clean stack. A depth counts from the plane that divides two layers, which an interface's own atoms can lie on either side of. Interface 1 is amorphous InGa₃Zn₂O₈ under amorphous Al₂O₃. Interface 2 is amorphous InGa₃Zn₂O₈ over amorphous Al₂O₃. Added atoms follow the last. A change is an atom's binding energy with the defect, less its own in the clean stack. Places in Å count from the defect's centre, with z across the layers. In the model of the images the defect is three Gaussian charges of either sign, at that centre and 4 Å above and below it, which add up to its own and are fitted to the far atoms' levels.", "mean_lines_of_the_clean_stack": [{"line": "O 1s", "layer": "amorphous InGa₃Zn₂O₈", "inner_atoms": 45, "of_which_a_hole_counts_in_the_mean": 3, "shift_eV": "the zero", "O 1s binding energy from the valence edge of amorphous InGa₃Zn₂O₈, eV": {"HSE06": 528.02, "r²SCAN": 528.86, "PBEsol": 529.22}, "standard_deviation_of_their_initial_state_shifts_in_PBEsol_eV": 0.39, "slope_of_the_layer's_initial_state_shifts_along_z_in_PBEsol_eV_per_nm": 0.11, "part of the line that is screening by the other layers, in the continuum model, eV": 0.03}, {"line": "Al 2p", "layer": "amorphous Al₂O₃", "inner_atoms": 24, "of_which_a_hole_counts_in_the_mean": 3, "shift_eV": "the zero", "Al 2p binding energy on a scale that puts the mean O 1s line of the amorphous Al₂O₃ at 531 eV, eV": {"HSE06": 74.55, "r²SCAN": 74.48, "PBEsol": 74.4}, "standard_deviation_of_their_initial_state_shifts_in_PBEsol_eV": 0.3, "slope_of_the_layer's_initial_state_shifts_along_z_in_PBEsol_eV_per_nm": -0.11, "part of the line that is screening by the other layers, in the continuum model, eV": -0.05}, {"line": "O 1s", "layer": "amorphous Al₂O₃", "inner_atoms": 39, "of_which_a_hole_counts_in_the_mean": 3, "shift_eV": "the zero", "standard_deviation_of_their_initial_state_shifts_in_PBEsol_eV": 0.45, "slope_of_the_layer's_initial_state_shifts_along_z_in_PBEsol_eV_per_nm": -0.11, "part of the line that is screening by the other layers, in the continuum model, eV": -0.04}], "the_same_atoms_in_the_clean_stack": [{"atom": "O112", "place": "1.8 Å into the amorphous InGa₃Zn₂O₈ from interface 1", "bonds_angstrom": {"Al179": 1.766, "Zn59": 1.936, "In31": 2.136}, "bond_angles_degrees": [97, 111, 150], "iao_charge": -1.03, "O 1s shift, eV": {"HSE06": -0.69, "r²SCAN": -0.65, "PBEsol": -0.65}, "parts_of_PBEsol's_shift_eV": {"initial_state": -0.91, "final_state": 0.26}}, {"atom": "O84", "place": "1.0 Å into the amorphous InGa₃Zn₂O₈ from interface 1", "bonds_angstrom": {"Ga7": 1.853, "Ga14": 1.892, "Zn59": 2.068}, "bond_angles_degrees": [92, 124, 134], "iao_charge": -0.92, "O 1s shift, eV": {"HSE06": -0.22, "r²SCAN": -0.18, "PBEsol": -0.17}, "parts_of_PBEsol's_shift_eV": {"initial_state": -0.29, "final_state": 0.12}}, {"atom": "Al179", "place": "0.1 Å into the amorphous InGa₃Zn₂O₈ from interface 1", "bonds_angstrom": {"O112": 1.766, "O62": 1.826, "O134": 1.871, "O216": 1.884, "O106": 2.01}, "iao_charge": 1.27, "Al 2p shift, eV": {"HSE06": 0.01, "r²SCAN": 0.0, "PBEsol": -0.04}, "parts_of_PBEsol's_shift_eV": {"initial_state": 0.16, "final_state": -0.2}}], "with_the_defect": [{"charge": "+6", "net_spin_moment_mu_B": 0, "Fermi levels at which our DFT code's HSE06 has it lowest of the charges that stayed at the defect, in eV over the valence edge of amorphous InGa₃Zn₂O₈ where that layer comes nearest, in a gap of 2.86 eV": [0.0], "place": "1.7 Å into the amorphous InGa₃Zn₂O₈ from interface 1", "new_bonds_angstrom": {"Ga3–O103": 1.94, "Ga7–O83": 2.08, "Ga7–O117": 1.93, "Ga11–O264": 1.83, "Ga14–O115": 2.14, "In31–O218": 2.46, "Ga39–O72": 1.98, "Zn44–O129": 2.26, "Zn47–O138": 2.16, "Zn47–O204": 2.03, "Zn47–O253": 2.27, "Zn58–O257": 2.12, "Zn59–O266": 1.95, "Zn60–O95": 2.1, "Zn60–O126": 2.09, "Zn60–O263": 2.17, "O62–N271": 1.26, "O73–Al151": 2.08, "O97–Al187": 1.96, "O98–Al182": 2.17, "O112–H272": 1.0, "O138–N271": 1.23, "O139–Al141": 2.02, "Al150–O236": 1.87, "Al178–O199": 1.87, "Al182–O196": 1.87, "Al183–O228": 2.26, "Al190–O211": 1.95, "Al192–O230": 1.95}, "broken_bonds_angstrom": {"Ga3–O138": 3.51, "Ga6–O258": 3.12, "Ga7–O84": 3.6, "Ga14–O138": 5.56, "Ga25–O117": 2.61, "In31–O106": 3.15, "In33–O224": 3.32, "In38–O266": 3.21, "Zn41–O103": 2.46, "Zn44–O83": 3.51, "Zn47–O226": 2.99, "Zn53–O253": 3.01, "Zn58–O243": 3.45, "Zn59–O112": 3.77, "Zn59–O138": 4.39, "Zn60–O129": 3.0, "O62–Al182": 3.96, "O62–Al192": 3.24, "O79–Al161": 2.51, "Al141–O219": 2.78, "Al145–O211": 2.91, "Al146–O213": 2.66, "Al150–O199": 3.4, "Al156–O210": 2.65, "Al176–O228": 2.9, "Al180–O230": 2.72, "Al187–O249": 2.47}, "atoms_with_a_hole": [{"atom": "N271", "which": "added", "place": "0.4 Å into the amorphous InGa₃Zn₂O₈ from interface 1", "bonds_angstrom": {"O138": 1.234, "O62": 1.256}, "bond_angles_degrees": [114], "iao_charge": 0.36}, {"atom": "O112", "which": "bonded to the added H", "place": "2.1 Å into the amorphous InGa₃Zn₂O₈ from interface 1", "bonds_angstrom": {"H272": 1.004, "Al179": 1.737, "In31": 2.114}, "bond_angles_degrees": [102, 107, 146], "iao_charge": -0.82, "O 1s shift, eV": {"HSE06": 2.18, "r²SCAN": 2.16, "PBEsol": 1.97}, "parts_of_PBEsol's_shift_eV": {"initial_state": 1.06, "final_state": 0.91}, "change_eV": {"HSE06": 2.87, "r²SCAN": 2.81, "PBEsol": 2.62}, "parts_of_PBEsol's_change_eV": {"initial_state": 1.97, "final_state": 0.65}}, {"atom": "O84", "which": "3.9 Å from the defect's centre", "place": "0.9 Å into the amorphous InGa₃Zn₂O₈ from interface 1", "bonds_angstrom": {"Ga14": 1.734, "Zn59": 1.804}, "bond_angles_degrees": [124], "iao_charge": -1.0, "O 1s shift, eV": {"HSE06": 0.41, "r²SCAN": 0.45, "PBEsol": 0.44}, "parts_of_PBEsol's_shift_eV": {"initial_state": 0.24, "final_state": 0.2}, "change_eV": {"HSE06": 0.63, "r²SCAN": 0.63, "PBEsol": 0.61}, "parts_of_PBEsol's_change_eV": {"initial_state": 0.53, "final_state": 0.08}}, {"atom": "Al179", "which": "2.1 Å from the defect's centre", "place": "0.4 Å into the amorphous InGa₃Zn₂O₈ from interface 1", "bonds_angstrom": {"O134": 1.701, "O112": 1.737, "O106": 1.756, "O62": 1.851}, "iao_charge": 1.34, "Al 2p shift, eV": {"HSE06": 1.78, "r²SCAN": 1.65, "PBEsol": 1.54}, "parts_of_PBEsol's_shift_eV": {"initial_state": 1.65, "final_state": -0.11}, "change_eV": {"HSE06": 1.76, "r²SCAN": 1.65, "PBEsol": 1.58}, "parts_of_PBEsol's_change_eV": {"initial_state": 1.49, "final_state": 0.09}}], "near_atoms_angstrom": {"O112": [1.51, -0.59, -0.41], "N271": [-1.01, 0.43, 1.26], "H272": [1.01, -0.43, -1.26], "O62": [0.18, 0.62, 1.64], "O138": [-1.29, -0.76], "Al179": [1.38, -0.75, 1.32], "O266": [-1.2, 1.86, -1.22], "O75": [0.7, -0.21, -2.76], "Ga6": [-0.9, 0.69, -2.7], "Ga3": [-2.85, 2.0, -0.44], "O246": [-3.64, 0.39, -0.1], "In31": [3.02, -1.92, -1.03], "Zn47": [-3.42, -0.84, 1.43], "O84": [3.68, 0.83], "Zn56": [2.33, 0.96, -3.16], "O70": [1.71, -3.3, -1.98], "O226": [-2.74, 1.66, 2.93], "O206": [3.17, -0.94, -3.03], "O215": [-1.12, 0.13, 4.43], "In36": [1.44, -1.94, -3.88]}, "PBEsol's initial-state changes of the near atoms' lines, with no hole, eV": {"O112 1s": 1.97, "O62 1s": 3.98, "O138 1s": 4.28, "Al179 2p": 1.49, "O266 1s": 1.89, "O75 1s": 1.49, "Ga6 2p": 1.15, "Ga3 2p": 1.42, "O246 1s": 1.18, "In31 3d": 0.95, "Zn47 2p": 1.26, "O70 1s": 0.91, "O206 1s": 0.93, "In36 3d": 1.06}}, {"charge": "+3", "net_spin_moment_mu_B": 1, "hirshfeld_spins_in_dft's_HSE06": {"O138": 0.22, "N271": 0.65}, "place": "0.4 Å into the amorphous InGa₃Zn₂O₈ from interface 1", "new_bonds_angstrom": {"Ga3–O103": 1.95, "Ga7–O83": 1.95, "Ga7–O117": 2.08, "Ga8–O130": 2.09, "Ga11–O264": 2.02, "Ga11–N271": 2.0, "Ga14–O115": 1.98, "Ga39–O72": 2.14, "Zn47–O204": 2.05, "Zn47–N271": 1.95, "Zn59–O266": 2.05, "Zn60–O95": 2.25, "O84–H272": 0.99, "O97–Al187": 1.93, "O98–Al182": 2.06, "O138–Al179": 1.9, "O138–Al192": 2.02, "O138–N271": 1.34, "Al150–O236": 1.88, "Al157–O230": 2.04, "Al178–O199": 1.93, "Al190–O211": 1.96}, "broken_bonds_angstrom": {"Ga3–O138": 3.59, "Ga6–O258": 3.01, "Ga7–O84": 3.91, "Ga14–O138": 4.69, "In33–O224": 3.12, "In38–O266": 3.11, "Zn44–O83": 2.92, "Zn47–O226": 2.49, "Zn59–O138": 3.37, "Al141–O219": 2.56, "Al145–O211": 2.9, "Al146–O213": 2.57, "Al150–O199": 3.04, "Al187–O249": 2.6}, "atoms_with_a_hole": [{"atom": "N271", "which": "added", "place": "0.5 Å into the amorphous InGa₃Zn₂O₈ from interface 1", "bonds_angstrom": {"O138": 1.336, "Zn47": 1.953, "Ga11": 2.004}, "bond_angles_degrees": [111, 112, 127], "iao_charge": -0.44}, {"atom": "O112", "which": "2.3 Å from the defect's centre", "place": "1.8 Å into the amorphous InGa₃Zn₂O₈ from interface 1", "bonds_angstrom": {"Al179": 1.772, "Zn59": 1.97, "In31": 2.152}, "bond_angles_degrees": [97, 115, 148], "iao_charge": -1.01, "O 1s shift, eV": {"HSE06": 0.18, "r²SCAN": 0.19, "PBEsol": 0.16}, "parts_of_PBEsol's_shift_eV": {"initial_state": 0.01, "final_state": 0.15}, "change_eV": {"HSE06": 0.86, "r²SCAN": 0.84, "PBEsol": 0.82}, "parts_of_PBEsol's_change_eV": {"initial_state": 0.93, "final_state": -0.11}}, {"atom": "O84", "which": "bonded to the added H", "place": "0.9 Å into the amorphous InGa₃Zn₂O₈ from interface 1", "bonds_angstrom": {"H272": 0.987, "Ga14": 1.851, "Zn59": 2.031}, "bond_angles_degrees": [88, 95, 153], "iao_charge": -0.87, "O 1s shift, eV": {"HSE06": 1.97, "r²SCAN": 1.95, "PBEsol": 1.79}, "parts_of_PBEsol's_shift_eV": {"initial_state": 0.98, "final_state": 0.81}, "change_eV": {"HSE06": 2.19, "r²SCAN": 2.14, "PBEsol": 1.96}, "parts_of_PBEsol's_change_eV": {"initial_state": 1.27, "final_state": 0.69}}, {"atom": "Al179", "which": "1.7 Å from the defect's centre", "place": "0.1 Å into the amorphous InGa₃Zn₂O₈ from interface 1", "bonds_angstrom": {"O134": 1.767, "O112": 1.772, "O62": 1.876, "O138": 1.896, "O106": 1.946}, "iao_charge": 1.27, "Al 2p shift, eV": {"HSE06": 0.62, "r²SCAN": 0.58, "PBEsol": 0.54}, "parts_of_PBEsol's_shift_eV": {"initial_state": 0.77, "final_state": -0.23}, "change_eV": {"HSE06": 0.61, "r²SCAN": 0.58, "PBEsol": 0.58}, "parts_of_PBEsol's_change_eV": {"initial_state": 0.61, "final_state": -0.03}}], "near_atoms_angstrom": {"O138": [-0.44, -0.83, 0.3], "Al179": [1.46, -0.91, 0.27], "O62": [1.06, 0.66, 1.22], "Al192": [-0.72, 0.54, 1.76], "N271": [-1.21, -1.84, -0.1], "H272": [1.21, 1.84, 0.1], "O112": [1.7, -0.51, -1.44], "Zn59": [0.93, 1.21, -2.01], "O84": [2.59, -0.53], "O260": [-0.91, 2.58, 1.51], "O106": [1.46, -2.85, 0.11], "Zn47": [-3.09, -1.45, 0.25], "Al182": [2.05, 1.61, 2.41], "Ga11": [-0.28, -3.61, 0.05], "Ga14": [0.41, 3.76, 0.72], "O101": [-1.03, -3.51, 1.85], "O115": [1.47, 3.4, 2.36], "O193": [-0.95, -4.24, -1.55], "O113": [3.59, 2.37, 1.76]}, "PBEsol's initial-state changes of the near atoms' lines, with no hole, eV": {"O138 1s": 2.79, "Al179 2p": 0.61, "O62 1s": 0.88, "Al192 2p": 1.14, "O112 1s": 0.93, "Zn59 2p": 1.21, "O84 1s": 1.27, "O260 1s": 0.87, "O106 1s": 0.72, "Zn47 2p": 0.68, "Al182 2p": 0.58, "Ga11 2p": 0.3, "Ga14 2p": 1.26, "O101 1s": -0.03, "O115 1s": 1.5, "O193 1s": 0.23, "O113 1s": 0.67}}, {"charge": "0", "net_spin_moment_mu_B": 0, "Fermi levels at which our DFT code's HSE06 has it lowest of the charges that stayed at the defect, in eV over the valence edge of amorphous InGa₃Zn₂O₈ where that layer comes nearest, in a gap of 2.86 eV": [2.86], "place": "1.0 Å into the amorphous InGa₃Zn₂O₈ from interface 1", "new_bonds_angstrom": {"Ga11–N271": 1.88, "Zn47–N271": 1.96, "Al179–N271": 2.01, "N271–H272": 1.02}, "atoms_with_a_hole": [{"atom": "N271", "which": "added", "place": "0.5 Å into the amorphous InGa₃Zn₂O₈ from interface 1", "bonds_angstrom": {"H272": 1.018, "Ga11": 1.88, "Zn47": 1.959, "Al179": 2.007}, "N 1s binding energy from the valence edge of amorphous InGa₃Zn₂O₈, eV": {"HSE06": 394.79, "r²SCAN": 395.58, "PBEsol": 395.99}}, {"atom": "O112", "which": "2.5 Å from the defect's centre", "place": "1.8 Å into the amorphous InGa₃Zn₂O₈ from interface 1", "bonds_angstrom": {"Al179": 1.774, "Zn59": 1.944, "In31": 2.144}, "bond_angles_degrees": [96, 111, 152], "iao_charge": -1.03, "O 1s shift, eV": {"HSE06": -0.67, "r²SCAN": -0.63, "PBEsol": -0.62}, "parts_of_PBEsol's_shift_eV": {"initial_state": -0.84, "final_state": 0.22}, "change_eV": {"HSE06": 0.02, "r²SCAN": 0.02, "PBEsol": 0.03}, "parts_of_PBEsol's_change_eV": {"initial_state": 0.08, "final_state": -0.05}}, {"atom": "O84", "which": "4.7 Å from the defect's centre", "place": "1.0 Å into the amorphous InGa₃Zn₂O₈ from interface 1", "bonds_angstrom": {"Ga7": 1.853, "Ga14": 1.892, "Zn59": 2.052}, "bond_angles_degrees": [92, 124, 135], "iao_charge": -0.92, "O 1s shift, eV": {"HSE06": -0.2, "r²SCAN": -0.16, "PBEsol": -0.15}, "parts_of_PBEsol's_shift_eV": {"initial_state": -0.27, "final_state": 0.12}, "change_eV": {"HSE06": 0.02, "r²SCAN": 0.02, "PBEsol": 0.02}, "parts_of_PBEsol's_change_eV": {"initial_state": 0.02, "final_state": 0.0}}, {"atom": "Al179", "which": "bonded to the added N", "place": "0.1 Å into the amorphous InGa₃Zn₂O₈ from interface 1", "bonds_angstrom": {"O112": 1.774, "O62": 1.828, "O134": 1.844, "N271": 2.007, "O106": 2.012}, "iao_charge": 1.24, "Al 2p shift, eV": {"HSE06": -0.08, "r²SCAN": -0.09, "PBEsol": -0.12}, "parts_of_PBEsol's_shift_eV": {"initial_state": 0.15, "final_state": -0.27}, "change_eV": {"HSE06": -0.09, "r²SCAN": -0.09, "PBEsol": -0.08}, "parts_of_PBEsol's_change_eV": {"initial_state": -0.01, "final_state": -0.07}}], "near_atoms_angstrom": {"N271": [-0.02, -0.16], "H272": [0.02, 0.16], "Ga11": [0.21, -2.02, 0.43], "Zn47": [-1.91, 0.23, 0.84], "Al179": [1.91, 0.21, 0.88], "O112": [2.26, 0.58, -0.81], "O246": [-2.5, 0.81, -0.91], "O106": [2.07, -1.78, 0.69], "O62": [1.73, 1.83], "O138": [0.08, 3.02, -0.55], "O193": [-0.63, -2.95, -0.89], "Ga3": [-1.59, 2.49, -1.19], "Al192": [-0.09, 1.9, 2.63], "Zn59": [1.86, 2.45, -1.21], "O226": [-1.79, 1.83, 2.09], "O101": [-0.43, -2.5, 2.16], "O215": [-0.09, 0.22, 3.45], "Al164": [-1.17, -1.19, 3.22], "O85": [-1.5, -0.58, -3.28], "O84": [2.51, 3.97, 0.0]}, "PBEsol's initial-state changes of the near atoms' lines, with no hole, eV": {"Ga11 2p": -0.06, "Zn47 2p": 0.04, "Al179 2p": -0.01, "O112 1s": 0.08, "O246 1s": -0.07, "O106 1s": -0.04, "O62 1s": 0.01, "O138 1s": 0.03, "O193 1s": -0.16, "Ga3 2p": 0.03, "Al192 2p": 0.05, "Zn59 2p": 0.06, "O226 1s": -0.07, "O101 1s": 0.04, "O215 1s": 0.09, "Al164 2p": 0.01, "O85 1s": 0.03}}], "agreement_of_the_functionals_on_the_changes": {"margin": 0.1, "all methods": {"on_each_atom's_sign": {"agree": 6, "disagree": 0, "too_close_to_tell": 3}, "on_each_pair's_order": {"agree": 33, "disagree": 0, "too_close_to_tell": 3}}, "r²SCAN against HSE06": {"on_each_atom's_sign": {"agree": 6, "disagree": 0, "too_close_to_tell": 3}, "on_each_pair's_order": {"agree": 34, "disagree": 0, "too_close_to_tell": 2}, "mean_difference": -0.03, "mean_absolute_difference_as_percent_of_the_mean_size": 3.0, "mean_absolute_difference_in_changes_between_atoms_as_percent_of_their_mean_size": 3.4}, "PBEsol against HSE06": {"on_each_atom's_sign": {"agree": 6, "disagree": 0, "too_close_to_tell": 3}, "on_each_pair's_order": {"agree": 33, "disagree": 0, "too_close_to_tell": 3}, "mean_difference": -0.0811, "mean_absolute_difference_as_percent_of_the_mean_size": 8.5, "mean_absolute_difference_in_changes_between_atoms_as_percent_of_their_mean_size": 9.7}}, "median minutes for one hole on 32 CPUs, with each functional starting from the last one's orbitals": {"PBEsol": 9.3, "r²SCAN": 6.0, "HSE06": 62.6}, "run_times": ["single points of the ground state in VASP, in PBEsol, then r²SCAN, then HSE06, 4 runs (270 to 271 atoms): 2,932 to 9,333 s each on 32 vCPUs (AMD EPYC).", "single points with a core hole in VASP, in PBEsol, then r²SCAN, then HSE06, 22 runs (270 to 271 atoms): 2,123 to 13,696 s each on 32 vCPUs (AMD EPYC, Intel Xeon).", "single points with a core hole in VASP, in PBEsol, then r²SCAN, 2 runs (271 atoms): 3,031 to 5,915 s each on 32 vCPUs (Intel Xeon)."]}